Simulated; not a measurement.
{"property": "how strain changes a hop's barrier", "host": "rock-salt ZrN", "formula": "ZrN", "defect": "an interstitial O", "symbol": "O_i", "method": "Plane-wave PAW DFT, in a supercell of 128 sites with 4×4×4 k-points, Methfessel–Paxton smearing of 0.2 eV and the defect's own symmetry, at 0 K and without vibrations, dispersion or spin–orbit coupling. The starts are the lowest form and the highest saddle of the lowest path for long-range travel that a search with elastic bands had found in r²SCAN, without strain and with an older build. PBEsol relaxed the atoms to 0.005 eV/Å without strain, and to 0.01 at each strain of the series. The saddle, to twice those forces, came from a minimum-mode search on 2×2×2 k-points that tested its curvature and order once but not its ends, and was mostly followed by relaxations across that mode and our own Newton steps along it. r²SCAN and RPBE each moved the atoms again, without strain. Each method has its own lattice and elastic constants, and its cutoff's middle is 510 eV in PBEsol, 570 eV in r²SCAN and 510 eV in RPBE. Each relaxed cell was searched for lower electronic states of that symmetry. A strained one starts from the unstrained structure and magnetic order, so another form may come lower under strain. Dipoles come from the stress less the perfect supercell's, averaged over the defect's own symmetry.", "known_error": "This kind missed its check against measurements. The main methods missed five measured migration volumes, all small and four of them in metals, by 93% of their mean size on average, and one in its sign. PBEsol came within 15% on average of ten activation volumes of diffusion in Cu, Ag, Au and Al, but those are mostly the vacancy's formation. Five interstitials' anisotropies at rest in bcc metals came within 4% on average, though four were measured only as one range. No compound or saddle's anisotropy was checked. The k-mesh suits the barrier and the migration volume, in which its error mostly cancels, but is coarse for each state's own relaxation volume and dipole. ", "definitions": "Strain and stress are positive in tension. The conventional cell's a lies along x and its b in the plane of x and y, and tensors are listed as xx, yy, zz, yz, xz and xy. The elastic dipole is minus the formation energy's slope in the strain, with the atoms' chemical potentials fixed. The relaxation volume is that energy's slope in the pressure, where 1 Å³ is 6.24 meV/GPa. It's the crystal's change of volume at a fixed number of sites. An atom's listed neighbours are only its nearest, and may leave out bonds that are over about a tenth longer. The barrier is the saddle's energy over the lowest form's, which needn't lie beside it, and leaves out the defect's formation. The migration dipole is the saddle's less the mean over the lowest form's orientations, and a positive migration volume means that pressure raises the barrier. Under biaxial strain the crystal is a film on the named plane with a free face, and under uniaxial stress a bar along the named direction with free sides, both by linear elasticity. Slopes are for the printed orientation under each equivalent plane or direction. The series takes at each sign the one that lowers the energy most, as if the defect could turn, and does so for the form and the saddle separately, so it gives the easiest copy of this hop, which needn't be enough for long-range travel. The barrier's slopes hold only while a strain splits the lowest form's orientations by less than kT.", "notes": [], "host_crystal": {"space_group": "Fm-3m", "a_b_c_Å": {"PBEsol": [4.552, 4.552, 4.552], "r²SCAN": [4.586, 4.586, 4.586], "RPBE": [4.619, 4.619, 4.619]}, "volume_per_atom_Å3": {"PBEsol": 11.79, "r²SCAN": 12.06, "RPBE": 12.32}, "bulk_modulus_GPa": {"PBEsol": 269, "r²SCAN": 262, "RPBE": 237}, "elastic_constants_in_PBEsol_GPa": {"C11": 582, "C12": 112, "C44": 124}}, "lowest_form": {"structure_in_PBEsol": {"point_group_within_0.04_Å": "-43m", "in_words": "One O lies between the sites, with 4 Zr at 2.01 Å and 4 N at 2.25 Å.", "nearest_atoms_Å": ["O 0.00 0.00 0.00", "Zr -1.16 1.16 -1.16", "Zr -1.16 -1.16 1.16", "Zr 1.16 -1.16 -1.16", "Zr 1.16 1.16 1.16", "N -1.30 -1.30 -1.30", "N -1.30 1.30 1.30", "N 1.30 1.30 -1.30", "N 1.30 -1.30 1.30"]}, "Bader_charges_and_volumes_in_PBEsol": "O -1.22 e and 7.6 Å³; the perfect host's N -1.87 e and 12.0 Å³; the perfect host's Zr +1.87 e and 11.6 Å³", "elastic_dipole_eV": {"PBEsol": [17.8, 17.8, 17.8, 0.0, 0.0, 0.0], "r²SCAN": [18.1, 18.1, 18.1, 0.0, 0.0, 0.0], "RPBE": [17.4, 17.4, 17.4, 0.0, 0.0, 0.0]}, "relaxation_volume_Å3": {"PBEsol": 10.6, "r²SCAN": 11.1, "RPBE": 11.8}}, "saddle": {"structure_in_PBEsol": {"point_group_within_0.04_Å": "mm2", "in_words": "One O lies between the sites, with 2 Zr at 1.96 Å, 1 N at 2.03 Å and 2 Zr at 2.31 Å. One N has 2 Zr at 1.96 Å, 1 O at 2.03 Å and 2 Zr at 2.24 Å, and lies 0.96 Å from a site of N, which in the perfect crystal has 6 neighbours at a mean 2.28 Å.", "nearest_atoms_Å": ["N 0.00 -0.72 0.72", "O 0.00 0.72 -0.72", "Zr 0.00 -0.13 -2.48", "Zr 0.00 2.48 0.13", "Zr 0.00 -2.54 -0.01", "Zr 0.00 0.01 2.54", "Zr -2.03 -0.05 0.05", "Zr 2.03 -0.05 0.05"]}, "Bader_charges_and_volumes_in_PBEsol": "O -1.24 e and 8.9 Å³; N -1.48 e and 10.0 Å³", "elastic_dipole_eV": {"PBEsol": [-1.1, 35.0, 35.0, -3.7, 0.0, 0.0], "r²SCAN": [-0.5, 35.7, 35.7, -4.9, 0.0, 0.0], "RPBE": [0.5, 33.5, 33.5, -4.3, 0.0, 0.0]}, "relaxation_volume_Å3": {"PBEsol": 13.7, "r²SCAN": 14.4, "RPBE": 15.2}}, "hop": {"largest_moves_between_its_ends": "O by (2.3, 0.0, 0.0) Å", "barrier_eV": {"PBEsol": 2.44, "r²SCAN": 2.39, "RPBE": 2.17}, "migration_dipole_eV": {"PBEsol": [-18.9, 17.2, 17.2, -3.7, 0.0, 0.0], "r²SCAN": [-18.7, 17.6, 17.6, -4.9, 0.0, 0.0], "RPBE": [-16.9, 16.1, 16.1, -4.3, 0.0, 0.0]}, "migration_volume_Å3": {"PBEsol": 3.1, "r²SCAN": 3.4, "RPBE": 3.5}, "slopes_of_the_barrier": {"meV_per_%_of_biaxial_strain": {"(0 0 1), (0 1 0)": {"PBEsol": 83, "r²SCAN": 86, "RPBE": 77}, "(1 0 0)": {"PBEsol": -418, "r²SCAN": -431, "RPBE": -396}}, "meV_per_%_of_strain_under_uniaxial_stress": {"[1 0 0]": {"PBEsol": 244, "r²SCAN": 248, "RPBE": 226}, "[0 1 0], [0 0 1]": {"PBEsol": -175, "r²SCAN": -178, "RPBE": -163}}}, "classical_rates_with_an_assumed_prefactor_of_1e13_per_s": {"at_400_°C": {"log10_of_hops_per_s": {"PBEsol": -5.2, "r²SCAN": -4.9, "RPBE": -3.3}, "factor_at_1_GPa_of_pressure": {"PBEsol": 0.72, "r²SCAN": 0.7, "RPBE": 0.69}, "range_of_the_methods_in_decades": 2.0}}}, "agreement_of_the_methods": "Each of the defect's volumes and slopes has 3 methods. Of the 7 that aren't close to zero, they agree on every sign, and their range is a median 10% of the largest size.", "series_in_PBEsol": {"hydrostatic_pressure": {"volume_change_%": [-1.5, 0.0, 1.5], "pressure_GPa": [4.17, 0.0, -3.89], "lowest_form": {"mean_distance_from_O_to_its_4_nearest_Zr_Å": [2.006, 2.014, 2.023]}, "saddle": {"mean_distance_from_O_to_its_2_nearest_Zr_Å": [1.948, 1.955, 1.962]}, "barrier_eV": [2.515, 2.437, 2.359]}, "biaxial_strain_on_(0 0 1)_unless_another_is_named": {"strain_%": [-2.0, -1.0, 0.0, 1.0, 2.0], "stress_GPa": [-14.84, -6.95, 0.0, 6.1, 11.43], "volume_change_per_unit_strain": 1.61, "lowest_form": {"mean_distance_from_O_to_its_4_nearest_Zr_Å": [1.999, 2.006, 2.014, 2.025, 2.038]}, "saddle": {"plane": ["(0 0 1)", "(0 0 1)", null, "(1 0 0)", "(1 0 0)"], "mean_distance_from_O_to_its_2_nearest_Zr_Å": [1.947, 1.951, 1.955, 1.97, 1.985]}, "barrier_eV": [2.235, 2.344, 2.437, 2.045, 1.7]}, "uniaxial_stress_along_[1 0 0]_unless_another_is_named": {"strain_%": [-1.0, 0.0, 1.0], "stress_GPa": [-5.77, 0.0, 5.15], "volume_change_per_unit_strain": 0.68, "lowest_form": {"mean_distance_from_O_to_its_4_nearest_Zr_Å": [2.011, 2.014, 2.019]}, "saddle": {"direction": ["[1 0 0]", null, "[0 1 0]"], "mean_distance_from_O_to_its_2_nearest_Zr_Å": [1.958, 1.955, 1.961]}, "barrier_eV": [2.195, 2.437, 2.264]}}, "run_times": ["PBEsol relaxation and search for lower states of the perfect supercell, in the DFT code (128 atoms): 78 s on 32 vCPUs (AMD EPYC).", "PBEsol relaxation and search for lower states, in the DFT code (129 atoms): 431 s on 32 vCPUs (AMD EPYC 9755).", "PBEsol relaxations and searches for lower states under strain of the perfect supercell, in the DFT code, 5 runs (128 atoms): 150 to 630 s each on 32 vCPUs (AMD EPYC, Intel Xeon).", "PBEsol relaxations and searches for lower states under strain, in the DFT code, 3 runs (129 atoms): 869 to 1,209 s each on 32 vCPUs (AMD EPYC 9755, Intel Xeon).", "PBEsol saddle search, in the DFT code (129 atoms): 900 s on 32 vCPUs (Intel Xeon).", "PBEsol saddle search and search for lower states, in the DFT code (129 atoms): 1,390 s on 32 vCPUs (Intel Xeon).", "PBEsol saddle searches and searches for lower states under strain, in the DFT code, 3 runs (129 atoms): 1,222 to 2,650 s each on 32 vCPUs (AMD EPYC, Intel Xeon).", "r²SCAN relaxation and search for lower states of the perfect supercell, in the DFT code (128 atoms): 92 s on 32 vCPUs (AMD EPYC).", "r²SCAN relaxation and search for lower states, in the DFT code (129 atoms): 810 s on 32 vCPUs (Intel Xeon).", "r²SCAN saddle search and search for lower states, in the DFT code (129 atoms): 841 s on 32 vCPUs (Intel Xeon).", "RPBE relaxation and search for lower states of the perfect supercell, in the DFT code (128 atoms): 78 s on 32 vCPUs (Intel Xeon).", "RPBE relaxation and search for lower states, in the DFT code (129 atoms): 788 s on 32 vCPUs (Intel Xeon).", "RPBE saddle search and search for lower states, in the DFT code (129 atoms): 1,067 s on 32 vCPUs (AMD EPYC 9755)."]}